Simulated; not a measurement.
{"formula": "La2Cu3Ga", "space_group": "Imm2", "property": "plasma frequency and Fermi velocity", "method": {"name": "r²SCAN", "program": "The DFT code and BoltzTraP2 26.3.1", "known_error": "In our tests on 28 metals, its plasma frequencies missed the measured ones by 13% in the median and were mostly too high, most of all in the magnets Fe and FeSn, at 1.7 and 2.6 times the measured."}, "notes": ["BoltzTraP2 interpolated the bands from 711 irreducible k-points. The sums over the Fermi surface are at 300 K, without spin–orbit coupling. The plasma frequency is Drude's, unscreened. All electrons are taken to have one mean free path λ, which isn't calculated. Correlations that make electrons heavier are left out."], "values": {"plasma_frequency_eV": 3.25, "rms_fermi_velocity_1e5_m_per_s": 3.39, "resistivity_times_mean_free_path_1e-16_ohm_m2": 16.9, "lowest_plasma_frequency_eV": 2.95, "highest_plasma_frequency_eV": 3.78, "resistivity_times_mean_free_path_along_best_axis_1e-16_ohm_m2": 12.9, "resistivity_times_mean_free_path_along_worst_axis_1e-16_ohm_m2": 22.1}, "structure": {"cell": {"a": 4.012, "b": 4.235, "c": 15.305}, "sites": [["La", "2a", 0, 0, 0], ["La", "2b", 0, 0.5, 0.2558], ["Cu", "2a", 0, 0, 0.4228], ["Cu", "2a", 0, 0, 0.5862], ["Cu", "2b", 0, 0.5, 0.8327], ["Ga", "2b", 0, 0.5, 0.6649]], "relaxed_in": "r²SCAN", "starting_structure": "a calculated one from the Alexandria database"}, "ground_state": {"method": "r²SCAN", "program": "dft", "energy_above_hull_meV_per_atom": 40, "magnetic_order": "none"}, "notes_on_the_results": {"notes": ["The plasma frequency is 3.78 eV along a, 2.96 along b and 2.95 along c, with a root mean square of 3.25. On their own k-mesh, these sums have 0.76 states per eV and atom at the Fermi level.", "The resistivity times λ is 12.9 × 10⁻¹⁶ Ω m² along a, 18.2 along b and 22.1 along c, with a harmonic mean of 16.9."]}, "run_times": {"this_property": ["r²SCAN single point with band energies (6 atoms, 336 k-points, bands at 110 k-points): 48 s on 4 vCPUs (Intel Xeon).", "r²SCAN single point with band energies, 4 runs (6 atoms, 336 k-points): from 10 s (bands at 278 k-points) to 28 s (bands at 320 k-points) on 16 vCPUs, summing to 76 s.", "BoltzTraP2, band interpolation and Boltzmann transport, 3 runs (6 atoms, 6 bands): from 4 s (110 irreducible k-points) to 8 s (711 irreducible k-points) on 4 vCPUs (Intel Xeon), summing to 17 s.", "Together these used 25 vCPU-minutes."]}}